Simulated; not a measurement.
{"formula": "PtSiS", "space_group": "Pca2_1", "property": "Raman spectrum", "method": {"name": "harmonic modes at Γ, from force constants, Born charges and Raman tensors by perturbation theory in r²SCAN, with Placzek's formula for a powder's areas at 532 nm and 300 K, off resonance", "program": "The DFT code, with our own scripts for the modes, their symmetries and their areas", "known_error": "In our tests on 40 insulators, half of 110 measured Raman lines were met within 1.4%, and nine in ten within 7%; the line of largest area was the one that is measured strongest in 8 of 10 crystals (whose spectra we took from memory), and no efficiency was set against a measured one."}, "notes": ["Strongest means of largest area. Widths aren't calculated, and a narrow line may stand taller.", "Only a few kinds of bond are examined in naming a mode's motion, so it may also stretch others.", "Stability away from Γ wasn't calculated.", "The values leave out spin–orbit coupling.", "The remaining notes are on the crystal's structure and ground state.", "The gap in r²SCAN is typically 20 to 30% too narrow, by our tests."], "caution": "Some of these results are doubtful; see the notes after them.", "structure": {"cell": {"a": 5.799, "b": 5.886, "c": 5.746}, "sites": [["Pt", "4a", 0.0119, 0.2383, 0], ["Si", "4a", 0.1074, 0.1322, 0.3893], ["S", "4a", 0.1112, 0.6408, 0.1032]], "relaxed_in": "r²SCAN", "starting_structure": "a calculated one from the Alexandria database"}, "values": {"lines_allowed_by_symmetry": 33, "strongest_line_cm-1": 378, "strongest_line_percent_of_area": 22, "strongest_line_efficiency_1e-9_per_cm_per_sr": 1400, "total_efficiency_1e-9_per_cm_per_sr": 6000, "lines": [{"frequency_cm-1": 119, "symmetry": "A2", "area_percent_of_strongest": "<1", "kinetic_energy_and_motion": "Pt 90%"}, {"frequency_cm-1": 120, "symmetry": "A1", "area_percent_of_strongest": 11, "kinetic_energy_and_motion": "Pt 89%"}, {"frequency_cm-1": 122, "symmetry": "B2", "area_percent_of_strongest": 4, "kinetic_energy_and_motion": "Pt 90%"}, {"frequency_cm-1": 122, "symmetry": "B1", "area_percent_of_strongest": 2, "kinetic_energy_and_motion": "Pt 89%"}, {"frequency_cm-1": 127, "symmetry": "A2", "area_percent_of_strongest": 4, "kinetic_energy_and_motion": "Pt 92%"}, {"frequency_cm-1": 130, "symmetry": "A2", "area_percent_of_strongest": 7, "kinetic_energy_and_motion": "Pt 92%"}, {"frequency_cm-1": 156, "symmetry": "B2", "area_percent_of_strongest": 2, "kinetic_energy_and_motion": "Pt 100%"}, {"frequency_cm-1": 156, "symmetry": "B1", "area_percent_of_strongest": "<1", "kinetic_energy_and_motion": "Pt 99%"}, {"frequency_cm-1": 159, "symmetry": "A1", "area_percent_of_strongest": 13, "kinetic_energy_and_motion": "Pt 99%"}, {"frequency_cm-1": 266, "symmetry": "A2", "area_percent_of_strongest": "<1", "kinetic_energy_and_motion": "S 49%, Si 40%"}, {"frequency_cm-1": 269, "symmetry": "A1", "area_percent_of_strongest": 9, "kinetic_energy_and_motion": "S 49%, Si 37%"}, {"frequency_cm-1": 276, "symmetry": "B1", "area_percent_of_strongest": 6, "kinetic_energy_and_motion": "S 50%, Si 34%, Pt 16%"}, {"frequency_cm-1": 276, "symmetry": "B2", "area_percent_of_strongest": 4, "kinetic_energy_and_motion": "S 52%, Si 35%"}, {"frequency_cm-1": 282, "symmetry": "A1", "area_percent_of_strongest": 22, "kinetic_energy_and_motion": "S 89%"}, {"frequency_cm-1": 291, "symmetry": "B1", "area_percent_of_strongest": 5, "kinetic_energy_and_motion": "S 90%"}, {"frequency_cm-1": 295, "symmetry": "A1", "area_percent_of_strongest": 2, "kinetic_energy_and_motion": "S 93%"}, {"frequency_cm-1": 295, "symmetry": "B2", "area_percent_of_strongest": "<1", "kinetic_energy_and_motion": "S 87%"}, {"frequency_cm-1": 302, "symmetry": "A2", "area_percent_of_strongest": 10, "kinetic_energy_and_motion": "S 93%"}, {"frequency_cm-1": 314, "symmetry": "B2", "area_percent_of_strongest": 20, "kinetic_energy_and_motion": "S 90%"}, {"frequency_cm-1": 315, "symmetry": "A2", "area_percent_of_strongest": 15, "kinetic_energy_and_motion": "S 94%"}, {"frequency_cm-1": 327, "symmetry": "B1", "area_percent_of_strongest": 24, "kinetic_energy_and_motion": "S 92%"}, {"frequency_cm-1": 356, "symmetry": "A1", "area_percent_of_strongest": 57, "kinetic_energy_and_motion": "Si 91%"}, {"frequency_cm-1": 368, "symmetry": "B2", "area_percent_of_strongest": 18, "kinetic_energy_and_motion": "Si 90%"}, {"frequency_cm-1": 373, "symmetry": "B1", "area_percent_of_strongest": 30, "kinetic_energy_and_motion": "Si 91%"}, {"frequency_cm-1": 375, "symmetry": "A2", "area_percent_of_strongest": 10, "kinetic_energy_and_motion": "Si 94%"}, {"frequency_cm-1": 378, "symmetry": "A1", "area_percent_of_strongest": 100, "kinetic_energy_and_motion": "Si 91%"}, {"frequency_cm-1": 421, "symmetry": "A1", "area_percent_of_strongest": 44, "kinetic_energy_and_motion": "Si 55%, S 45%; stretches Si–S"}, {"frequency_cm-1": 423, "symmetry": "B1", "area_percent_of_strongest": 13, "kinetic_energy_and_motion": "Si 90%"}, {"frequency_cm-1": 426, "symmetry": "B2", "area_percent_of_strongest": 4, "kinetic_energy_and_motion": "Si 80%, S 15%"}, {"frequency_cm-1": 428, "symmetry": "A2", "area_percent_of_strongest": 5, "kinetic_energy_and_motion": "Si 84%"}, {"frequency_cm-1": 445, "symmetry": "B1", "area_percent_of_strongest": 1, "kinetic_energy_and_motion": "Si 58%, S 42%; stretches Si–S"}, {"frequency_cm-1": 447, "symmetry": "A2", "area_percent_of_strongest": "<1", "kinetic_energy_and_motion": "Si 60%, S 39%; stretches Si–S"}, {"frequency_cm-1": 452, "symmetry": "B2", "area_percent_of_strongest": "<1", "kinetic_energy_and_motion": "Si 67%, S 31%; stretches Si–S"}], "optical_modes_by_where_symmetry_allows_them": {"Raman": "9A2", "Raman and infrared": "8A1 + 8B1 + 8B2"}, "mean_electronic_permittivity": 13.57}, "ground_state": {"method": "r²SCAN", "program": "dft", "energy_above_hull_meV_per_atom": 0, "magnetic_order": "none"}, "notes_on_the_results": {"notes": ["In the vibration at 378 cm⁻¹, with the largest move of an atom taken as 0.1 Å, the first-order changes of length include +0.02 Å for Si–S (2.21 Å long), −0.05 to +0.10 Å for Pt–Si (2.37 to 2.39 Å long) and −0.02 to +0.01 Å for Pt–S (2.49 to 2.51 Å long).", "With a least direct gap of only 1.91 eV in r²SCAN, the Raman strengths are rough, and in our test a gap of 1.2 eV gave ZnO the wrong strongest line. They grow fast as a gap narrows, so any error in the gap shows in them, and a laser of 2.33 eV that is near the real gap, or above it, gives other strengths, by resonance.", "Polar modes are given at their transverse frequencies, with only the Raman area that is scattered within about 15 cm⁻¹ of those. Their longitudinal and oblique waves scatter at other frequencies, up to 485 cm⁻¹, and are left out of the lines, the total and the shares."]}, "run_times": {"this_property": ["r²SCAN DFPT Γ-point phonons, permittivity and Born charges with their ground state (12 atoms, 96 k-points, further k-points of its own for the field's response): 49 s on 16 vCPUs (AMD EPYC).", "r²SCAN DFPT Raman tensors and χ⁽²⁾ with their ground state (12 atoms, 4×4×4 k-mesh, 6×6×6 k-mesh for the density and further k-points of its own for the field's response): 4.5 min on 16 vCPUs (AMD EPYC).", "Together these used 86 vCPU-minutes."]}}